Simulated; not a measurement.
{"formula": "AgCu3Ni4O12", "space_group": "Im-3", "property": "optical response and colour of a metal", "method": {"name": "r²SCAN+U (U = 3 eV on Cu and 2.4 eV on Ni)", "program": "dft", "known_error": "In our tests on 21 metals, its reflectance near 633 nm missed the measured one by 4 percentage points in the median, but by 19 to 28 in copper, TiN and AuAl₂, and in an earlier test by 38 in VN."}, "notes": ["The spectrum is that of independent particles, without local fields or spin–orbit coupling. The free electrons' damping isn't calculated, but taken as 0.1 eV. The transitions between bands are smeared by 0.1 eV, and their lifetimes, which would smooth peaks and dips, are left out.", "A reflectance is a flat surface's at normal incidence, and the colour is that of its mirror reflection in daylight. They and ε are means over polarisations. The film is free-standing and has that mean ε, and the sunlight is AM1.5G. The sphere is far smaller than the wavelength, and a value for a range is a mean over photon energy. The dip is the lowest clear local minimum from 390 to 750 nm, and its place is only rough.", "These are the figures of the magnetic order that is given, and can change much with that order. The plasma energy and colour can be far off if the moments are false.", "The lowest plasmon is taken as the first energy at which ε₁ rises through zero with an ε₂ under 2, or under 5 if that zero is sharp.", "The remaining notes are on the crystal's structure and ground state.", "r²SCAN+U can choose the wrong magnetic order, or give one to a crystal that really has none."], "caution": "The crystal's structure or ground state is in some doubt; see the notes after the results.", "values": {"unscreened_plasma_energy_of_free_electrons_eV": 1.73, "lowest_plasmon_eV": null, "interband_onset_eV": null, "reflectance_percent": {"450 nm": 31, "550 nm": 33, "633 nm": 38, "650 nm": 40}, "permittivity_at_633_nm": {"ε1": -0.24, "ε2": 7.5}, "dip_in_reflectance": {"wavelength_nm": 480, "reflectance_percent": 25}, "interband_ε2": {"0.5 eV": 43, "0.75 eV": 30, "1 eV": 19, "1.25 eV": 13, "1.5 eV": 12, "2 eV": 7.3, "3 eV": 9.5, "5 eV": 3.6}, "plasmonic_quality_−ε1/ε2_at_633_nm": 0.03, "colour_CIELAB": {"L*": 64, "a*": 5, "b*": 4, "C*": 6}, "sunlight_absorbed_by_an_opaque_piece_percent": 54, "daylight_through_a_10_nm_film_percent": 52, "absorption_of_a_small_sphere_in_water_um2_per_um3": {"400 to 700 nm": 23, "700 to 1350 nm": 11}, "mean_interband_ε2_from_800_to_2500_nm": 21}, "structure": {"cell": {"a": 7.187}, "sites": [["Ag", "2a", 0, 0, 0], ["Cu", "6b", 0, 0.5, 0.5], ["Ni", "8c", 0.25, 0.25, 0.25], ["O", "24g", 0, 0.1752, 0.313]], "relaxed_in": "r²SCAN+U (U = 3 eV on Cu and 2.4 eV on Ni)", "starting_structure": "a calculated one from the Open Quantum Materials Database"}, "ground_state": {"method": "r²SCAN+U", "program": "dft", "energy_above_hull_meV_per_atom": 134, "magnetic_order": "ferrimagnetic"}, "notes_on_the_results": {"notes": ["The mean ε₁ first rises through zero at 1.99 eV, but with an ε₂ of 7.4 that is too damped to count as a plasmon. The mean ε has no plasmon up to 24 eV.", "Up to 8 eV, the mean ε₂ of the transitions between bands has a local peak of 9.5 at 3.0 eV. It is already over 1 at 0.3 eV, the lowest energy that is looked at, so no onset is given.", "Between 0.5 and 5 eV, a small sphere of it in water absorbs with its most prominent peak at 4.68 eV, where its cross-section for each volume is 91 μm² per μm³ and ε is −1.1 + 4.1i. The sphere's plasmon needs ε₁ near −3.5 and a small ε₂.", "The remaining notes are on the crystal's structure and ground state.", "The crystal comes out as a metal with its U, which suits insulators: a U favours moments, and an order of charges or orbitals that would open a gap can be missed."]}, "run_times": {"this_property": ["r²SCAN+U single point with independent-particle optics (20 atoms, 8×8×8 k-mesh, 197 bands, k·p interpolation between the k-points, spin-polarised): 79 s on 16 vCPUs (Intel Xeon)."]}}